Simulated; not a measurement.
{"formula": "NaMoCl6", "space_group": "P4_2/m", "property": "electric field gradients and quadrupole couplings", "method": {"name": "r²SCAN+U+rVV10 (U = 2.7 eV on Mo)", "program": "dft", "known_error": "In our tests on 74 crystals, none a known magnet or with a U, 83 quadrupole couplings lay typically 10% from the measured ones, but small ones can be far off, and in four salts with nearly degenerate d orbitals Fe's Mössbauer splittings were mostly 1.6 to 3 times too large."}, "notes": ["The gradients are for atoms at rest. Vzz is the tensor's principal value of largest size. A coupling is the size of eQVzz/h, for the isotope's tabulated quadrupole moment Q (Stone, IAEA, INDC(NDS)-0833, 2021). A site's number counts its element's sites in the structure's order.", "The gradients are those of the magnetic state, whose order, uneven filling of the orbitals or slight distortion can give a site a gradient or an asymmetry that the structure's symmetry forbids. Where it makes a site's atoms differ, the largest is given. An NQR line leaves out the hyperfine field of that order, which would split it.", "The remaining notes are on the crystal's structure and ground state.", "r²SCAN+U+rVV10 can choose the wrong magnetic order, or give one to a crystal that really has none."], "caution": "The crystal's structure or ground state is in some doubt; see the notes after the results.", "structure": {"cell": {"a": 6.185, "c": 10.525}, "sites": [["Na", "2e", 0, 0, 0.25], ["Mo", "2c", 0, 0.5, 0], ["Cl", "4j", 0.2146, 0.1845, 0], ["Cl", "8k", 0.2247, 0.6497, 0.1549]], "relaxed_in": "r²SCAN+U+rVV10 (U = 2.7 eV on Mo)", "starting_structure": "a calculated one from the Open Quantum Materials Database"}, "values": {"sites": {"Na": {"Vzz_1e21_V_per_m2": 0.39, "asymmetry": 0.0, "isotope": "23Na", "quadrupole_coupling_size_MHz": 0.984, "highest_NQR_line_MHz": 0.492}, "Mo": {"Vzz_1e21_V_per_m2": 13.9, "asymmetry": 0.14, "isotope": "95Mo", "quadrupole_coupling_size_MHz": 7.4, "highest_NQR_line_MHz": 2.21}, "Cl1": {"Vzz_1e21_V_per_m2": 11.8, "asymmetry": 0.56, "Vzz_axis": "at right angles to c (towards a neighbouring Mo)", "isotope": "35Cl", "quadrupole_coupling_size_MHz": 23.3, "highest_NQR_line_MHz": 12.2}, "Cl2": {"Vzz_1e21_V_per_m2": 11.2, "asymmetry": 0.2, "Vzz_axis": "towards a neighbouring Mo", "isotope": "35Cl", "quadrupole_coupling_size_MHz": 22.1, "highest_NQR_line_MHz": 11.1}}}, "ground_state": {"method": "r²SCAN+U+rVV10", "program": "dft", "energy_above_hull_meV_per_atom": 24, "magnetic_order": "antiferromagnetic"}, "notes_on_the_results": {"notes": ["By Löwdin's projections, Cl1's p orbital along the axis of Vzz holds 1.66 electrons, and the two across it 1.86 each on average; Cl2's p orbital along the axis of Vzz holds 1.66 electrons, and the two across it 1.84 each on average. These counts move charge from anions to cations, so they compare only between sites with like neighbours, and to about 0.03 electron. In our tests an imbalance of under 0.2 electron followed the gradient poorly.", "The remaining notes are on the crystal's structure and ground state.", "Another structure of this formula, one built by analogy with a form of NaNbCl₆, in space group P2_1/c, lies 10 meV per atom below the crystal.", "The electrons with a U may settle in several states, and this is the lowest that a search found in this cell.", "The gap in r²SCAN+U+rVV10 may be too narrow, but a U on Mo or W can also open a gap in a crystal that is really a metal."]}, "run_times": {"this_property": ["r²SCAN+U+rVV10 single point with electric field gradients (32 atoms, 54 k-points, spin-polarised): 69 s on 16 vCPUs (Intel Xeon).", "r²SCAN+U+rVV10 single point (32 atoms, 54 k-points, spin-polarised): 72 s on 16 vCPUs (Intel Xeon).", "Together these used 38 vCPU-minutes."]}}